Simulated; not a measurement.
{"formula": "SrZn2As2", "space_group": "P-3m1", "property": "doping limits", "method": {"name": "r²SCAN supercells of the charged native defects, at one k-point, corrected for their size, and set against HSE06's band edges", "program": "VASP 6.6.1, with our DFT code for the band edges and the permittivity, and pydefect 0.10.1 for the correction", "known_error": "Where two crystals' limits differed by 0.75 eV or more, the one with the lower value had reached the higher measured carrier density in 26 of 26 p-type pairs, mostly against three oxides, and 36 of 47 n-type ones, and in wide gaps the limits can be too hopeful by 0.7 eV or more."}, "notes": ["The limits are from vacancies of Sr, Zn and As; interstitial Sr, Zn and As; the antisites As on Sr, As on Zn, Sr on As and Zn on As. Net charges are in brackets, with any spin. With its electrons paired, each is taken at its usual charges, or, if it has none, at growing charges of both signs, up to one that is too great for it, and beyond 4 only as far as its ions' full charges lead. Unpaired electrons are tried where one of those states has a level for them. A listed state needn't be the defect's stable one anywhere in the gap, and at a high charge may include carriers that the host traps beside it. The supercell has 50 atoms, and its images lie 10.3 Å apart. There, at one mean-value k-point, away from Γ, VASP relaxed 89 defect structures with PBEsol, and then, with r²SCAN, each defect's best at each charge that it held. A relaxation stops, often at its first step in the second functional, once it is predicted to gain under 4 meV more in the first or 8 meV in the second, and that gain is counted. One that runs out of steps may have up to 50 meV left. The size correction (after Kumagai and Oba) uses a static permittivity of 17 to 20 by axis.", "A limit is the Fermi level at which the first of these native defects costs nothing, and says nothing of whether a dopant dissolves or is shallow."], "caution": "The crystal's structure or ground state is in some doubt; see the notes after the results.", "values": {"host_band_gap_eV": 1.14, "p_type_limit_above_valence_band_eV": -0.94, "n_type_limit_below_conduction_band_eV": 0.01, "growth_for_these_limits": "the best for each doping"}, "structure": {"cell": {"a": 4.214, "c": 7.271}, "sites": [["Sr", "1a", 0, 0, 0], ["Zn", "2d", "1/3", "2/3", 0.3713], ["As", "2d", "1/3", "2/3", 0.7278]], "relaxed_in": "r²SCAN", "starting_structure": "a calculated one from the Materials Project"}, "ground_state": {"method": "r²SCAN", "program": "our DFT code", "energy_above_hull_meV_per_atom": 0, "magnetic_order": "none"}, "notes_on_the_results": {"notes": ["Aligned by the mean electrostatic potential, HSE06's valence-band top lies 0.19 eV below r²SCAN's, and its conduction-band bottom 0.24 eV above r²SCAN's, whose gap is 0.71 eV with the supercell's settings. The chemical potentials are bounded by the crystal's competing phases, calculated in our DFT code with r²SCAN at 0 K. Any lower form of its own formula is ignored.", "p-type limit: −0.94 eV, counted from the valence-band top into the gap, and so inside the band. Only with the Fermi level there would interstitial Zn (2+) cost nothing. This is in the growth that favours p-type doping most, with chemical potentials, counted from the elements at 0 K, of −2.50 eV for Sr, −0.65 eV for Zn and −0.14 eV for As, in equilibrium with solid Sr₃As₄ from the Materials Project and solid SrAs₃ from the Materials Project.", "In that growth, with the Fermi level at the valence-band top, the formation energies, in the order in which the donors would pin it, are 1.88 eV for interstitial Zn (2+), 2.88 eV for the As vacancy (3+), 3.00 eV for interstitial As (3+), 3.53 eV for Zn on As (3+), 2.42 eV for interstitial Sr (2+), 6.10 eV for Sr on As (5+), 2.63 eV for the As vacancy (2+, spin 1/2), 1.32 eV for As on Zn (+), 5.31 eV for Sr on As (4+, spin 1/2), 2.92 eV for interstitial As (2+, spin 1/2), 4.92 eV for Sr on As (3+), 3.31 eV for Zn on As (2+, spin 1/2), 1.91 eV for As on Sr (+), 2.26 eV for interstitial Zn (+, spin 1/2), 2.36 eV for the As vacancy (+), 2.73 eV for interstitial As (+), 5.48 eV for Sr on As (2+, spin 1/2), 3.35 eV for Zn on As (+), 3.75 eV for interstitial Sr (+, spin 1/2) and 6.00 eV for Sr on As (+). Where a defect costs more at a greater charge, by these energies it never takes that charge with the Fermi level in the gap. Interstitial Zn (2+) has 6 Zn at 2.73 to 2.78 Å, 6 As at 2.86 to 2.95 Å and 2 Sr at 3.67 to 3.70 Å.", "n-type limit: 0.01 eV, counted from the conduction-band bottom into the gap. With the Fermi level there, the Sr vacancy (2−) and the Zn vacancy (2−) cost nothing. By HSE06's edges that is too near the edge to tell whether n-type doping is hindered. This is in the growth that favours n-type doping most, with chemical potentials, counted from the elements at 0 K, of −2.13 eV for Sr, −0.07 eV for Zn and −0.90 eV for As, in equilibrium with solid Sr₄Zn₅₁ from the Materials Project.", "In that growth, with the Fermi level at the conduction-band bottom, the formation energies, in the order in which the acceptors would pin it, are −0.02 eV for the Sr vacancy (2−), −0.02 eV for the Zn vacancy (2−), 1.87 eV for Zn on As (3−), 1.91 eV for the As vacancy (3−), 2.86 eV for the As vacancy (4−, spin 1/2), 2.43 eV for As on Sr (3−), 1.68 eV for Zn on As (2−, spin 1/2), 1.81 eV for the As vacancy (2−, spin 1/2), 2.67 eV for As on Sr (2−, spin 1/2), 5.04 eV for interstitial As (3−), 1.85 eV for Zn on As (−), 6.85 eV for Sr on As (3−), 4.72 eV for interstitial As (2−, spin 1/2), 2.47 eV for the As vacancy (−), 2.63 eV for As on Sr (−), 3.45 eV for interstitial As (−) and 6.75 eV for Sr on As (−). Where a defect costs more at a greater charge, by these energies it never takes that charge with the Fermi level in the gap. For a lower form of Sr on As (−) there is only a rough estimate from PBEsol, by which it would pin the Fermi level later. Around the Sr vacancy (2−), its 6 nearest As (at first 3.14 Å away) move by under 0.05 Å on average, and its 6 nearest Zn (at first 3.63 Å away) move about 0.05 Å inwards.", "As on Sr (3+), As on Sr (2+), As on Zn (3+), As on Zn (2+), Zn on As (5+) and Zn on As (4+) are left out, since each doesn't hold that charge here, and takes electrons from the valence band or from distant atoms. As on Sr (5−), As on Sr (4−) and Sr on As (2−) are left out, since each doesn't hold that charge here, and gives electrons to the conduction band or to distant atoms. Whether a defect holds a charge was tested only in PBEsol or r²SCAN, so a state that is left out might be held with the Fermi level between r²SCAN's band edge and HSE06's. Both limits lie beyond r²SCAN's own band edges, so such a state could pin the Fermi level sooner. A hole or an electron in a wide orbital that is made of a band's own states is taken to move with that band's edge from r²SCAN to HSE06. The formation energies above include that change, which is 0.24 eV for interstitial Sr (+, spin 1/2). Far inside a band, a charge state that wasn't calculated can form first. So may one that the defect doesn't hold at the band's edge. Such a limit can therefore be too hopeful, by up to about 1 eV.", "The remaining notes are on the crystal's structure and ground state.", "Learned potentials relaxed some other structures of this formula and put them higher, and DFT didn't calculate them, so one may still be lower.", "At its size, the gap in r²SCAN is typically 20 to 40% too narrow, by our tests, and can be under half the real one."]}, "run_times": {"this_property": ["Our DFT code, r²SCAN single point (5 atoms, 144 k-points): 5 s on 4 vCPUs (Intel Xeon 6975P-C).", "Our DFT code, HSE06 single point with band energies (5 atoms, 196 k-points, bands at 2 k-points): 94 s on 16 vCPUs (AMD EPYC 7R43).", "Our DFT code, r²SCAN single point with band energies (5 atoms, 196 k-points, bands at 4 k-points): 3 s on 4 vCPUs (Intel Xeon 6975P-C).", "Our DFT code, r²SCAN DFPT Γ-point phonons, permittivity and Born charges with their ground state (5 atoms, 375 k-points, further k-points of its own for the field's response): 43 s on 16 vCPUs (AMD EPYC).", "pydefect, finite-size charge corrections, 130 runs: 1 to 5 s each on 4 vCPUs, summing to 4.5 min.", "Its runs, timed or not, include those on the perfect crystal, and any on an element, but not those behind its hull of competing phases."]}}